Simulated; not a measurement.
{"material": "amorphous SiO₂/largely crystalline HfO₂ with an oxide layer of 50% Dy and 50% Nd", "family": "dipole layers between amorphous silica and largely crystalline hafnia", "design": {"dopant": "Dy", "codopant": "Nd", "share": 50}, "added_cations_1e14_per_cm2": {"Dy": 3.63, "Nd": 3.63}, "method": "Learned potentials made this structure. NEP89 quenched the two films, and PET-MAD relaxed them, and then, with every mass set to 25 u, melted the middle of the stack at 5000 K, held it at 3200 K for 4.5 ps, cooled it to 1400 K in 9 ps and then to 100 K, and relaxed it. r²SCAN in our DFT code at 500 eV (PAW, Γ point, dipole correction) then relaxed it for up to 12 steps, towards 0.12 eV/Å. Atoms tagged 0 stayed where the potentials put them, and those tagged 2 moved as one body. The undoped stacks' and crystalline oxides' values were calculated beforehand in our DFT code, with the same PAW files. A threshold shift is the vacuum step of a blank, which is the same stack with a layer of HfO₂, less this stack's. The learned potential is poor for open 4f shells, so it melted Y in place of Dy, and only the DFT relaxation tells the two apart. There Dy is trivalent, with its 4f electrons held in the core, so their levels are left out of the gap. The learned potential is poor for open 4f shells, so it melted La in place of Nd, and only the DFT relaxation tells the two apart. There Nd is trivalent, with its 4f electrons held in the core, so their levels are left out of the gap.", "check_against_measurements": "This method missed its check: for six elements, differences between mean shifts were 0.32 V off, where 0.25 was allowed and predicting no change gives 0.44. That supports a large change's direction, and not its size. The other quantities are unchecked. Measured with Dy alone, in other stacks: about −0.25 V from a 1 nm cap, of which an unknown share reached the interface (Van Elshocht et al., Journal of Vacuum Science and Technology B 27, 209, 2009). No measured shift was compared for Nd.", "limits": "There is no silicon channel, gate metal or fixed charge, and the layer was put at the interface by hand. The potentials have no explicit long-range electrostatics. PET-MAD's energies favour large dipoles more than r²SCAN's do, so it probably exaggerates differences between layers. The slab's free faces can set its gap. The melt's height is fixed by an assumed volume for each oxide, which the added thickness mostly repeats.", "note": "This is one small glass. Its step scatters from glass to glass by 0.6 to 1.2 V, depending on the layer, so only the mean of many is a prediction. A state's shares are as our DFT code divides it among the atoms, and another division would give other shares.", "caution": "Some of these results are doubtful; see the notes after them.", "zero_of_the_shifts": "The blank only adds HfO₂ to HfO₂, which should shift nothing, yet its vacuum step lies 0.26 ± 0.05 V from that of the stack with no layer, for an unknown cause. So the zero of these shifts is unsure by about that much, and those from the blank were mostly more negative than the measured ones.", "threshold_shift_of_all_cells_V": {"mean": -0.592, "standard_error": 0.069, "cells": 128, "mean_from_the_stack_with_no_layer": -0.327}, "r2SCAN": {"vacuum_step_hafnia_less_silica_eV": -0.545, "slab_gap_eV": 3.907, "highest_filled_state_shares": {"O": 0.93, "Si": 0.01, "Hf": 0.06, "Dy": 0.01, "Nd": 0.0}, "lowest_empty_state_shares": {"O": 0.52, "Si": 0.07, "Hf": 0.17, "Dy": 0.06, "Nd": 0.18}, "threshold_shift_V": -0.431, "largest_force_left_eV_per_angstrom": 0.039, "dopants": {"Dy": {"effective_coordination_number": 4.85, "oxygen_bond_angstrom": 2.249, "share_of_its_oxygens_on_Si": 0.52, "share_of_its_oxygens_on_Hf": 0.57}, "Nd": {"effective_coordination_number": 5.63, "oxygen_bond_angstrom": 2.437, "share_of_its_oxygens_on_Si": 0.33, "share_of_its_oxygens_on_Hf": 0.76}}, "Si_O_Si_bridges": 41, "oxygens_on_one_Si": 14, "O_O_bonds": 0}, "structure_from_the_learned_potentials": {"cell_angstrom": [10.5, 10.5, 29.0], "elements": "O O O O O O Si O Si Si Si O O O O O Si Si Si O O O O O O Si Si Si O O O Si O O O O Si O O O O Si O O O O Si Si O O Si Si O O Si O O O O O Si Si Si Si O O O Si O O O Si O O Hf O O Hf O Hf O O O Hf O Hf O O O O Hf O Hf Hf Hf Hf O O O O O O Hf O O O Hf O Hf O O O O Hf O O Hf Hf O O O Hf O O Hf O Hf O O O Hf Hf O O O Hf Hf O O O O Hf O O O Dy O O O O O O Dy O Nd O Dy O Nd Dy O Nd Nd O", "tags": "10111001101101000101001001100010000101111001000010001111001111100101010121112212222122111221211121121122211112112222121221122112211122122111222111111111111111111111", "positions_angstrom": [[7.822, 2.346, 10.07], [5.072, 6.774, 6.404], [5.917, 5.466, 9.712], [0.133, 3.704, 12.117], [2.11, 8.444, 11.402], [7.881, 7.636, 6.067], [1.552, 8.604, 6.409], [5.61, 9.061, 10.352], [4.338, 5.334, 9.666], [4.148, 9.952, 6.242], [7.312, 9.443, 14.803], [3.666, 6.563, 10.526], [2.979, 3.093, 6.311], [1.737, 0.39, 12.25], [3.766, 5.393, 8.134], [9.77, 1.144, 8.498], [4.413, 2.364, 6.542], [4.995, 10.334, 11.111], [8.202, 1.289, 8.902], [3.913, 3.975, 10.53], [1.189, 4.68, 7.893], [5.832, 3.13, 6.234], [3.098, 0.588, 14.652], [2.469, 7.542, 7.274], [9.342, 5.638, 5.346], [2.127, 6.957, 10.788], [3.174, 0.649, 13.041], [9.357, 4.074, 5.792], [6.7, 7.83, 8.258], [0.802, 9.751, 7.273], [1.245, 6.78, 9.461], [0.252, 5.694, 8.754], [4.373, 0.968, 5.694], [9.897, 6.681, 7.753], [2.63, 5.498, 5.811], [7.89, 7.825, 10.596], [3.447, 0.871, 8.696], [8.294, 2.047, 12.684], [0.64, 10.006, 9.943], [6.122, 3.433, 11.874], [1.436, 5.948, 11.85], [7.42, 2.819, 6.514], [1.883, 1.278, 8.512], [3.985, 4.57, 13.143], [0.444, 3.66, 5.704], [4.423, 2.023, 8.131], [1.805, 4.212, 6.436], [0.62, 0.262, 8.512], [6.152, 0.896, 11.412], [3.784, 10.035, 7.834], [9.432, 7.019, 6.213], [6.34, 7.835, 6.681], [4.243, 9.997, 12.525], [9.896, 5.159, 10.064], [7.02, 8.77, 9.57], [2.778, 8.381, 15.421], [8.34, 2.939, 5.106], [7.462, 1.465, 7.448], [1.883, 3.385, 14.709], [3.834, 0.532, 10.214], [4.429, 3.481, 11.991], [0.011, 5.197, 11.684], [3.319, 4.128, 14.639], [3.541, 6.37, 6.859], [8.438, 3.956, 7.19], [7.732, 10.227, 9.309], [2.795, 9.296, 5.536], [7.163, 2.115, 11.599], [5.598, 9.187, 6.116], [8.438, 8.189, 14.793], [0.24, 7.899, 5.67], [0.99, 9.625, 11.475], [7.851, 3.087, 21.876], [1.338, 7.327, 18.615], [7.89, 6.49, 19.74], [7.693, 0.343, 15.494], [7.851, 10.088, 21.876], [4.013, 1.334, 22.373], [8.753, 10.102, 18.373], [1.347, 6.582, 23.468], [7.895, 1.336, 23.833], [10.379, 6.584, 22.074], [10.378, 3.084, 22.076], [7.789, 3.193, 19.706], [2.642, 4.833, 23.844], [1.348, 3.082, 23.468], [0.313, 0.31, 14.466], [2.898, 10.438, 17.552], [8.997, 1.391, 20.331], [7.894, 4.835, 23.831], [6.602, 3.082, 23.463], [6.759, 4.874, 18.957], [9.265, 4.834, 22.36], [10.32, 1.067, 18.898], [2.014, 6.997, 16.594], [2.838, 10.136, 19.554], [0.201, 1.333, 23.889], [9.141, 2.792, 18.19], [5.749, 10.148, 18.199], [5.455, 1.332, 23.894], [3.943, 2.961, 17.952], [0.463, 8.579, 16.581], [1.348, 10.082, 23.469], [0.201, 4.834, 23.89], [2.601, 6.586, 21.887], [3.819, 6.669, 17.863], [8.47, 1.947, 16.42], [9.005, 4.831, 20.286], [3.038, 3.164, 19.693], [10.377, 10.083, 22.077], [3.779, 2.092, 12.518], [3.748, 1.268, 20.246], [5.126, 10.083, 22.081], [6.602, 6.582, 23.462], [2.642, 1.336, 23.845], [5.454, 8.332, 23.894], [1.499, 10.162, 15.809], [9.265, 1.333, 22.361], [0.838, 9.887, 19.378], [2.6, 3.088, 21.885], [7.852, 6.587, 21.875], [2.822, 6.432, 19.665], [1.38, 2.186, 19.161], [2.642, 8.335, 23.842], [4.014, 8.333, 22.371], [9.243, 8.056, 20.247], [8.457, 8.092, 12.589], [5.455, 4.833, 23.893], [7.894, 8.334, 23.83], [5.904, 8.963, 15.506], [10.104, 8.404, 18.458], [7.179, 10.26, 19.661], [0.2, 8.332, 23.89], [5.126, 3.083, 22.081], [6.638, 8.099, 19.517], [6.602, 10.082, 23.463], [9.265, 8.333, 22.36], [8.742, 6.936, 17.893], [6.554, 1.641, 19.684], [3.646, 8.375, 20.102], [5.126, 6.582, 22.079], [4.013, 4.832, 22.372], [2.6, 10.089, 21.886], [1.924, 4.755, 18.841], [7.133, 9.481, 13.181], [5.298, 4.539, 17.154], [9.386, 3.285, 15.338], [4.508, 3.312, 15.371], [10.135, 9.097, 12.171], [6.206, 6.297, 16.071], [0.471, 5.759, 16.199], [9.344, 6.089, 12.428], [5.554, 8.076, 17.632], [6.801, 6.628, 12.852], [4.809, 1.157, 16.588], [3.267, 5.595, 15.425], [10.33, 2.202, 13.567], [4.015, 4.881, 20.291], [8.697, 6.075, 15.735], [7.435, 5.5, 11.094], [0.137, 1.142, 16.891], [4.959, 7.161, 14.185], [0.988, 3.591, 16.966], [6.745, 2.786, 16.828]]}, "structure_after_r2SCAN": {"cell_angstrom": [10.5, 10.5, 29.0], "elements": "O O O O O O Si O Si Si Si O O O O O Si Si Si O O O O O O Si Si Si O O O Si O O O O Si O O O O Si O O O O Si Si O O Si Si O O Si O O O O O Si Si Si Si O O O Si O O O Si O O Hf O O Hf O Hf O O O Hf O Hf O O O O Hf O Hf Hf Hf Hf O O O O O O Hf O O O Hf O Hf O O O O Hf O O Hf Hf O O O Hf O O Hf O Hf O O O Hf Hf O O O Hf Hf O O O O Hf O O O Dy O O O O O O Dy O Nd O Dy O Nd Dy O Nd Nd O", "tags": "10111001101101000101001001100010000101111001000010001111001111100101010121112212222122111221211121121122211112112222121221122112211122122111222111111111111111111111", "positions_angstrom": [[7.832, 2.356, 10.055], [5.072, 6.774, 6.404], [5.933, 5.408, 9.642], [0.201, 3.595, 11.96], [2.19, 8.399, 11.333], [7.881, 7.636, 6.067], [1.552, 8.604, 6.409], [5.646, 9.007, 10.321], [4.36, 5.271, 9.638], [4.148, 9.952, 6.242], [7.195, 9.291, 14.583], [3.685, 6.447, 10.566], [2.979, 3.093, 6.311], [1.782, 0.341, 12.09], [3.766, 5.393, 8.134], [9.77, 1.144, 8.498], [4.413, 2.364, 6.542], [5.039, 10.283, 11.067], [8.202, 1.289, 8.902], [3.935, 3.863, 10.4], [1.189, 4.68, 7.893], [5.832, 3.13, 6.234], [3.078, 0.482, 14.513], [2.469, 7.542, 7.274], [9.342, 5.638, 5.346], [2.15, 6.892, 10.783], [3.19, 0.573, 12.913], [9.357, 4.074, 5.792], [6.7, 7.83, 8.258], [0.802, 9.751, 7.273], [1.28, 6.744, 9.447], [0.252, 5.694, 8.754], [4.373, 0.968, 5.694], [9.897, 6.681, 7.753], [2.63, 5.498, 5.811], [7.942, 7.751, 10.521], [3.447, 0.871, 8.696], [8.296, 2.017, 12.659], [0.631, 9.941, 9.892], [6.114, 3.394, 11.827], [1.406, 5.932, 11.854], [7.42, 2.819, 6.514], [1.883, 1.278, 8.512], [3.892, 4.493, 12.974], [0.444, 3.66, 5.704], [4.423, 2.023, 8.131], [1.805, 4.212, 6.436], [0.62, 0.262, 8.512], [6.174, 0.868, 11.352], [3.784, 10.035, 7.834], [9.432, 7.019, 6.213], [6.34, 7.835, 6.681], [4.281, 9.932, 12.458], [9.884, 5.174, 10.055], [7.064, 8.744, 9.561], [2.734, 8.135, 15.07], [8.34, 2.939, 5.106], [7.462, 1.465, 7.448], [1.803, 3.186, 14.525], [3.875, 0.494, 10.184], [4.425, 3.398, 11.874], [0.018, 5.117, 11.667], [3.244, 3.927, 14.442], [3.541, 6.37, 6.859], [8.438, 3.956, 7.19], [7.753, 10.216, 9.302], [2.795, 9.296, 5.536], [7.168, 2.087, 11.574], [5.598, 9.187, 6.116], [8.346, 8.066, 14.654], [0.24, 7.899, 5.67], [1.029, 9.539, 11.403], [7.738, 2.842, 21.49], [1.222, 7.123, 18.283], [7.788, 6.247, 19.361], [7.485, 0.208, 15.29], [7.738, 9.843, 21.491], [3.899, 1.088, 21.987], [8.665, 9.858, 17.965], [1.234, 6.337, 23.082], [7.782, 1.09, 23.448], [10.266, 6.339, 21.689], [10.265, 2.839, 21.691], [7.641, 2.964, 19.343], [2.529, 4.588, 23.459], [1.234, 2.837, 23.083], [0.303, 0.102, 14.127], [2.827, 10.21, 17.237], [8.874, 1.126, 19.929], [7.781, 4.589, 23.446], [6.489, 2.836, 23.077], [6.611, 4.663, 18.655], [9.152, 4.588, 21.975], [10.189, 0.831, 18.476], [1.888, 6.797, 16.272], [2.702, 9.88, 19.228], [0.088, 1.087, 23.503], [9.013, 2.589, 17.832], [5.681, 9.964, 17.852], [5.342, 1.086, 23.508], [3.755, 2.727, 17.589], [0.41, 8.399, 16.244], [1.235, 9.836, 23.083], [0.087, 4.589, 23.505], [2.488, 6.341, 21.501], [3.711, 6.456, 17.546], [8.28, 1.874, 16.073], [8.892, 4.589, 19.902], [2.864, 2.921, 19.337], [10.264, 9.837, 21.692], [3.785, 2.018, 12.41], [3.596, 1.036, 19.864], [5.012, 9.837, 21.696], [6.488, 6.336, 23.076], [2.529, 1.091, 23.46], [5.341, 8.086, 23.508], [1.444, 9.969, 15.507], [9.152, 1.088, 21.975], [0.718, 9.68, 18.992], [2.487, 2.842, 21.5], [7.739, 6.341, 21.49], [2.699, 6.204, 19.316], [1.171, 2.037, 18.813], [2.529, 8.09, 23.457], [3.901, 8.087, 21.986], [9.141, 7.828, 19.87], [8.506, 7.998, 12.505], [5.341, 4.587, 23.508], [7.781, 8.089, 23.445], [5.775, 8.754, 15.182], [9.975, 8.164, 18.08], [7.118, 10.043, 19.296], [0.087, 8.086, 23.505], [5.012, 2.837, 21.696], [6.553, 7.882, 19.144], [6.489, 9.836, 23.077], [9.152, 8.087, 21.975], [8.659, 6.664, 17.524], [6.431, 1.41, 19.362], [3.565, 8.14, 19.732], [5.013, 6.336, 21.694], [3.899, 4.587, 21.987], [2.487, 9.843, 21.501], [1.787, 4.563, 18.476], [7.198, 9.413, 12.955], [5.114, 4.385, 16.923], [9.24, 3.286, 15.085], [4.476, 3.126, 15.088], [10.205, 8.913, 12.064], [6.095, 6.086, 15.813], [0.342, 5.592, 15.86], [9.335, 5.932, 12.48], [5.402, 7.904, 17.328], [6.777, 6.517, 12.734], [4.702, 1.002, 16.354], [3.182, 5.368, 15.242], [10.39, 2.13, 13.462], [3.884, 4.629, 19.896], [8.557, 5.833, 15.356], [7.449, 5.42, 11.033], [0.046, 1.054, 16.477], [4.824, 6.905, 14.022], [0.766, 3.446, 16.728], [6.595, 2.647, 16.61]]}, "notes_on_the_results": {"known_limit": "Where our DFT code holds a lanthanide's 4f shell in the core, it uses pslibrary's PAW files with an added f projector. That projector was set by agreement with VASP, so a repeat in VASP isn't wholly independent. "}, "run_times": ["melt and quench of 2 cells with the learned potential PET-MAD, 64 runs (164 atoms): 3,372 to 6,911 s each on 4 vCPUs (AMD EPYC).", "r²SCAN relaxation in our DFT code, 128 runs (164 atoms): 130 to 1,704 s each on 16 vCPUs (AMD EPYC, Intel Xeon).", "HSE06 single point in our DFT code, 4 runs (164 atoms): 450 to 790 s each on 16 vCPUs (AMD EPYC)."]}